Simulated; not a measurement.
{"formula": "Al4As2O9", "space_group": "Pbam", "property": "Seebeck coefficient against doping and temperature", "of": {"carriers": "holes"}, "method": {"name": "Boltzmann equation at a constant relaxation time, on HSE06's bands with spin–orbit coupling, as our own script fitted them to its levels and r²SCAN's", "program": "The DFT code and BoltzTraP2 26.3.1", "known_error": "In our only tests with gaps over 1 eV in r²SCAN, on three oxides and TiCoSb, whose gaps reach 2.2 eV, it fell short of all 14 measured coefficients, typically by a third."}, "notes": ["BoltzTraP2 interpolated the bands from 210 k-points that symmetry leaves distinct, and misses further points near the edges by about 1 meV.", "Each mass is that of one parabolic band with as many holes and the same conductivity or Seebeck coefficient.", "The values without an axis are for grains of all orientations side by side.", "While one sign of carrier conducts, the coefficient depends on how the relaxation time changes with energy, and not on its length. The second set of values has scattering in proportion to the density of states, which in doped crystals missed measurements by more, nearly always falling short, and sometimes had the wrong sign.", "Doping only moves the Fermi level in the static crystal's bands, which is crude at 10²¹ per cm³. Phonon drag and polarons are left out, and whether the crystal can be so doped or so heated isn't calculated.", "The remaining notes are on the crystal's structure and ground state.", "The gap in r²SCAN is typically 20 to 30% too narrow, by our tests."], "caution": "Some of these results are doubtful; see the notes after them.", "structure": {"cell": {"a": 7.679, "b": 7.884, "c": 5.58}, "sites": [["Al", "4e", 0, 0, 0.2423], ["Al", "4g", 0.1519, 0.3413, 0], ["As", "4h", 0.1951, 0.6901, 0.5], ["O", "2c", 0, 0.5, 0], ["O", "4g", 0.1286, 0.9046, 0], ["O", "4h", 0.1385, 0.9143, 0.5], ["O", "8i", 0.1438, 0.2037, 0.2607]], "relaxed_in": "r²SCAN", "starting_structure": "a guess, made by putting other elements into another crystal's structure, and relaxing or resizing it with learned potentials"}, "values": {"net_doping_per_cm3": [1e+18, 1e+19, 1e+20, 1e+21], "seebeck_coefficient_microvolt_per_K": {"300 K": [744, 546, 349, 164], "600 K": [812, 614, 416, 218], "900 K": [834, 636, 437, 236]}, "seebeck_coefficient_with_scattering_by_density_of_states_microvolt_per_K": {"300 K": [714, 516, 323, 160], "600 K": [809, 610, 413, 219], "900 K": [839, 640, 442, 242]}, "seebeck_coefficient_by_axis_microvolt_per_K": {"a": {"300 K": [764, 566, 368, 174], "600 K": [816, 618, 419, 218], "900 K": [836, 638, 439, 238]}, "b": {"300 K": [741, 543, 347, 166], "600 K": [815, 617, 418, 221], "900 K": [835, 637, 438, 237]}, "c": {"300 K": [704, 506, 307, 105], "600 K": [764, 566, 368, 173], "900 K": [809, 611, 413, 219]}}, "conductivity_over_relaxation_time_1e18_per_ohm_m_s": {"300 K": [0.0066, 0.066, 0.66, 6.4], "600 K": [0.0067, 0.067, 0.67, 6.7], "900 K": [0.0066, 0.066, 0.66, 6.6]}, "conductivity_over_relaxation_time_by_axis_1e18_per_ohm_m_s": {"a": {"300 K": [0.0051, 0.051, 0.51, 5.4], "600 K": [0.0056, 0.056, 0.56, 5.8], "900 K": [0.0056, 0.056, 0.57, 5.7]}, "b": {"300 K": [0.013, 0.13, 1.3, 12], "600 K": [0.013, 0.13, 1.3, 13], "900 K": [0.013, 0.13, 1.3, 13]}, "c": {"300 K": [0.0018, 0.018, 0.18, 1.4], "600 K": [0.0012, 0.012, 0.12, 1.1], "900 K": [0.001, 0.01, 0.1, 0.93]}}, "fermi_level_below_the_valence_band_top_eV": {"300 K": [-0.16, -0.1, -0.04, 0.03], "600 K": [-0.37, -0.25, -0.13, 0.0], "900 K": [-0.59, -0.42, -0.24, -0.04]}, "conductivity_mass_in_electron_masses": {"300 K": [4.3, 4.3, 4.3, 4.4], "600 K": [4.2, 4.2, 4.2, 4.2], "900 K": [4.3, 4.3, 4.3, 4.3]}, "seebeck_mass_in_electron_masses": {"300 K": [6.9, 7.0, 7.0, 7.0], "600 K": [5.9, 5.9, 5.9, 5.6], "900 K": [4.7, 4.7, 4.6, 4.4]}, "highest_power_factor_over_relaxation_time_1e10_W_per_m_K2_s": {"300 K": 17, "600 K": 32, "900 K": 37}, "doping_at_that_power_factor_per_cm3": {"300 K": 1e+21, "600 K": 1e+21, "900 K": 1e+21}, "seebeck_coefficient_at_that_power_factor_microvolt_per_K": {"300 K": 164, "600 K": 218, "900 K": 236}, "gap_of_these_bands_eV": 5.22}, "ground_state": {"method": "r²SCAN", "program": "dft", "energy_above_hull_meV_per_atom": 0, "magnetic_order": "none"}, "notes_on_the_results": {"notes": ["The bands are r²SCAN's, corrected by a fit to HSE06's own levels at 38 k-points. Near the edges the fit misses a point that is left out of it by about 1 meV, on average.", "The bands have a gap of 5.22 eV, against a gap of 4.34 eV in r²SCAN with spin–orbit coupling.", "Within 0.3 eV of their top, the valence bands have maxima at a point near k = (0, 0.17, 0.03) (2 valleys), at the zone-boundary point k = (0.5, 0, 0) (one valley, 0.05 eV lower) and at the zone-boundary point k = (0, 0.5, 0.5) (one valley, 0.12 eV lower). Here k is in the reciprocal axes of the conventional cell. Valleys with a barrier of under 15 meV between them count as one.", "The highest power factor is sought among the dopings of 10¹⁷ to 10²¹ per cm³ that give the coefficient the carriers' own sign, and leave the Fermi level within 0.5 eV of the gap. At 300, 600 and 900 K it is still rising at one of those limits."]}, "run_times": {"this_property": ["r²SCAN+SOC single point with band energies, 8 runs (30 atoms, 24 k-points): from 10 s (bands at 8 k-points) to 60 s (bands at 57 k-points) on 16 vCPUs (AMD EPYC), summing to 3.9 min.", "Gaussian-process model of a hybrid's correction to the bands, 3 runs: 2 s each on 4 vCPUs (AMD EPYC), summing to 6 s.", "HSE06+SOC single point with band energies, 5 runs (30 atoms, 3×3×3 k-mesh, bands at 6 k-points, light settings): 98 s to 2.8 min each on 16 vCPUs, summing to 11 min.", "BoltzTraP2, band interpolation and Boltzmann transport (30 atoms, 11 bands, 210 irreducible k-points): 5 s on 4 vCPUs (AMD EPYC).", "BoltzTraP2, band interpolation and search for valleys (30 atoms, 11 bands, 210 irreducible k-points): 3 s on 4 vCPUs (AMD EPYC).", "Together these used 4.0 vCPU-hours."]}}